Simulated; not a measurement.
{"formula": "CaTiO3", "space_group": "Pnma", "property": "large polarons", "method": {"name": "r²SCAN, by Fröhlich's model and Feynman's solution of it, from the band masses, the Born charges and the vibrations at Γ", "program": "dft", "known_error": "In our tests on six simple semiconductors and halides, the electrons' coupling lay within 20% of the value that follows from measurements in five (listed by Devreese, arXiv:cond-mat/0004497) and was half of it in CuCl (whose measured phonon we took from memory), and holes, edges of d or f bands and compounds of Pb, Bi or Po weren't tested."}, "notes": ["Masses are in electron masses, at the polar phonons' energy from each band edge, and α is the Fröhlich coupling. The model leaves out short-range forces, which can trap a carrier whatever its α.", "The remaining notes are on the crystal's structure and ground state.", "The gap in r²SCAN is typically 20 to 30% too narrow, by our tests."], "caution": "Some of these results are doubtful; see the notes after them.", "structure": {"cell": {"a": 5.451, "b": 7.624, "c": 5.362}, "sites": [["Ca", "4c", 0.0419, 0.25, 0.4912], ["Ti", "4a", 0, 0, 0], ["O", "4c", 0.481, 0.25, 0.5768], ["O", "8d", 0.21, 0.5403, 0.7094]], "relaxed_in": "r²SCAN", "starting_structure": "a measured one from the Crystallography Open Database"}, "values": {"electron_frohlich_coupling": null, "electron_polaron_binding_meV": null, "electron_polaron_mass_m_e": null, "hole_frohlich_coupling": null, "hole_polaron_binding_meV": null, "hole_polaron_mass_m_e": null, "mean_longitudinal_polar_phonon_meV": null}, "ground_state": {"method": "r²SCAN", "program": "dft", "energy_above_hull_meV_per_atom": 0, "magnetic_order": "none"}, "notes_on_the_results": {"notes": ["A vibration at Γ is too near zero to tell whether the crystal would distort. It lies at 35i cm⁻¹, and its kinetic energy is 52% Ti and 45% O.", "ε∞ is 5.64. What follows is for the undistorted crystal, and leaves out any vibration that stays imaginary with the long wave's own field. By the others, 1/ε∞ − 1/ε₀, as a mean over directions, is 0.178. The longitudinal polar modes that screen most lie between 60 and 96 meV. Of all this, only ε∞ counts as a value.", "Electrons, at Γ: the conductivity mass is 0.84, and α uses ⟨√m⟩² = 0.98, over 2 bands. Summed over the polar modes, α is 2.27, and with a mean phonon of 85 meV the length √(ħ/2mω) is 6.8 Å. The polaron is bound by 199 meV, and its mass is 1.3. The bands' mixing, which is left out, would make the polaron heavier. By direction and band, the masses run from about 0.60 to 2.6 or more, so one mass stands for them only roughly. Another valley, 0.11 eV further from the gap, is left out. None of these numbers for the electrons counts as a value, since the crystal may distort.", "Holes, at Γ: the conductivity mass is 3.4, and α uses ⟨√m⟩² = 3.8, over 2 bands. Summed over the polar modes, α is 4.45, and with a mean phonon of 85 meV the length √(ħ/2mω) is 3.5 Å. The polaron is bound by 403 meV, and its mass is 11. The bands' mixing, which is left out, would make the polaron heavier. By direction and band, the masses run from about 1.6 to 8.3 or more, so one mass stands for them only roughly. So heavy a carrier, with so short a length, may really be a small polaron, which this model doesn't describe. None of these numbers for the holes counts as a value, since the crystal may distort."]}, "run_times": {"this_property": ["r²SCAN DFPT Γ-point phonons, permittivity and Born charges with their ground state (20 atoms, 72 k-points, 288-point k-mesh for the field's response in a reduced basis): 4.1 min on 16 vCPUs (AMD EPYC).", "r²SCAN single point with band energies (20 atoms, 36 k-points, bands at 56 k-points): 4 s on 16 vCPUs (AMD EPYC).", "r²SCAN single point with band energies, 5 runs (20 atoms, 36 k-points): from 14 s (bands at 14 k-points) to 18 s (bands at 17 k-points) on 4 vCPUs (Intel Xeon), summing to 80 s.", "Together these used 71 vCPU-minutes."]}}